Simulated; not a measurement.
{"formula": "NiPdNbTe3", "space_group": "P2_1/m", "property": "plasma frequency and Fermi velocity", "method": {"name": "r²SCAN+rVV10", "program": "The DFT code and BoltzTraP2 26.3.1", "known_error": "In our tests on 28 metals, its plasma frequencies missed the measured ones by 13% in the median and were mostly too high, most of all in the magnets Fe and FeSn, at 1.7 and 2.6 times the measured."}, "notes": ["BoltzTraP2 interpolated the bands from 1518 irreducible k-points. The sums over the Fermi surface are at 300 K, without spin–orbit coupling. The plasma frequency is Drude's, unscreened. All electrons are taken to have one mean free path λ, which isn't calculated. Correlations that make electrons heavier are left out."], "values": {"plasma_frequency_eV": 2.09, "rms_fermi_velocity_1e5_m_per_s": 2.96, "resistivity_times_mean_free_path_1e-16_ohm_m2": 37.4, "lowest_plasma_frequency_eV": 0.91, "highest_plasma_frequency_eV": 3.12, "resistivity_times_mean_free_path_along_best_axis_1e-16_ohm_m2": 18.7, "resistivity_times_mean_free_path_along_worst_axis_1e-16_ohm_m2": 140}, "structure": {"cell": {"a": 7.608, "b": 3.78, "c": 10.37, "beta": 106.36}, "sites": [["Ni", "2e", 0.0446, 0.25, 0.4356], ["Pd", "2e", 0.6089, 0.25, 0.0911], ["Nb", "2e", 0.1997, 0.25, 0.6972], ["Te", "2e", 0.5683, 0.25, 0.8188], ["Te", "2e", 0.7283, 0.25, 0.4962], ["Te", "2e", 0.9733, 0.25, 0.179]], "relaxed_in": "r²SCAN+rVV10", "starting_structure": "a calculated one from the Open Quantum Materials Database"}, "ground_state": {"method": "r²SCAN+rVV10", "program": "dft", "energy_above_hull_meV_per_atom": 0, "magnetic_order": "none"}, "notes_on_the_results": {"notes": ["The plasma frequency is 3.12 eV along b, 1.60 at 13° from [101] and 0.91 at 5° from [10−1], with a root mean square of 2.09. On their own k-mesh, these sums have 0.45 states per eV and atom at the Fermi level.", "The resistivity times λ is 18.7 × 10⁻¹⁶ Ω m² along b, 51.5 at 13° from [101] and 140 at 5° from [10−1], with a harmonic mean of 37.4."]}, "run_times": {"this_property": ["r²SCAN+rVV10 single point with band energies, 8 runs (12 atoms, 160 k-points): from 17 s (bands at 84 k-points) to 43 s (bands at 320 k-points) on 16 vCPUs (AMD EPYC), summing to 4.3 min.", "BoltzTraP2, band interpolation and Boltzmann transport, 4 runs (12 atoms, 6 bands): from 3 s (84 irreducible k-points) to 13 s (1,518 irreducible k-points) on 4 vCPUs (AMD EPYC), summing to 23 s.", "Together these used 71 vCPU-minutes."]}}